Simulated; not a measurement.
{"step": "RhF5* → RhF4* + F*", "covered_by": "F*, 12 in the cell, or 7.6 a nm²", "face": "MnP-type RhSi(011)", "about": "Part of a network of reactions for the thermal atomic layer deposition of RhSi on itself. The slab was cut from the crystal at rev-vdW-DF2's lattice (a = 5.570, b = 3.107, c = 6.393 Å), and is 7.0 Å thick, with its lowest 50% of atoms held and Si outermost. In rev-vdW-DF2 it had the lowest surface energy of 38 endings of 9 low-index faces that aren't polar, each in its smallest cell, at chemical potentials midway between those of the film's equilibria with its two neighbouring solids. In rev-vdW-DF2's tests of this slab with Cl, CO and an adatom, a finer k-mesh than the energies' moved an energy of adsorption by up to 0.02 eV (1.2%), and more held layers by 0.05 eV (3.8%), where the percentages are of those energies' mean size. The film is taken to be this form of the crystal, though it may grow in another, or be amorphous.", "method": "Plane-wave PAW DFT in our DFT code. rev-vdW-DF2 made the structures and vibrations, from starts that learned potentials proposed, and r²SCAN+rVV10, optB88-vdW and RPBE are single points on those structures. optB88-vdW is close kin to rev-vdW-DF2, so their agreement shows little. RPBE has no dispersion, so it binds large fragments too weakly, to the slab and to each other. A star marks what is adsorbed. Energies are electronic, with no zero-point energy unless they say so. PET-MAD ran with D3 dispersion. The slab is Rh48Si48, with its lowest 48 atoms held, in a cell of 1.58 nm² by 25 Å, with a dipole correction. Its k-mesh is 2×2 shifted for structures and 2×2 shifted for energies, which are extrapolated from a Gaussian smearing of 0.2 eV. Each energy had a search for lower electronic states. rev-vdW-DF2's also tested for a magnet, and the other methods have spin only where it found one. In a bond or a structure the slab's atoms are marked (s) and the layer's (l), and z is from the slab's highest atom under the layer alone. Atoms count as bonded within 1.22 times the sum of their covalent radii plus 0.1 Å, and hollows of different stacking aren't told apart. Wavenumbers are with the slab held still, so by the reduced mass the stretch of a bond to one of its atoms is too low, by up to about half where that atom is much the lighter. The layer is held still too, so the stretch of a heavy atom's bond to one of its light atoms can be several times too low. The layer's copies are spectators, and whatever the equation names is added to them. Every structure has that same count, which stay whole on the slab but are arranged anew, and its energy is taken against the layer alone, as its own search arranged it, which needn't be the lowest way. What is added can squeeze the spectators into the rest of a small cell, which can cost more than on a wide face at this coverage. Only a metal atom that is added, bare or in a complex, may bond to spectators, and not if one of its ligands is their like. Any other bond to one counts as another species, and so as another step. Whether such a layer would form, or last at a process's temperature, isn't tested here. Each reactant and product is at its lowest found, in a cell of its own with the whole layer.", "the_layer_alone_in_rev-vdW-DF2": {"copies_by_their_bonds": {"F to 1 Si": 10, "F to 1 Rh and 1 Si": 2}, "it_rebuilds_the_face": "It moves atoms of the slab by up to about 0.9 Å."}, "search": "The learned potential PET-MAD began 18 scans and 40 guesses with the bonds half made, tried tops in 80 further arrangements of the spectators, and refined the lowest. DFT tried 2 of its lowest paths, and a lower one may exist. Moves between sites, of the spectators too, are taken to be faster than the step.", "known_errors": ["Against 15 barriers of small molecules on Ru, Rh, Ir and NiAl, derived from measurements (three are those of functionals that match molecular beams, one of them RPBE), the mean absolute error was 0.41 eV (46% of the mean size) in rev-vdW-DF2, 0.50 (55%) in r²SCAN+rVV10, 0.35 (39%) in optB88-vdW and 0.16 (18%) in RPBE. On average rev-vdW-DF2 put the 7 from the gas 0.56 eV (77%) too low, the 5 splittings on the surface 0.29 eV (31%) too low and the 3 recombinations 0.28 eV (22%) too high. In rev-vdW-DF2, 29 differences between them of over 0.2 eV (0.87 on average) were 58% off, and 86% had the right sign. So rev-vdW-DF2 missed our pass mark (0.2 eV and 25%, with differences under 50% off and 85% right in sign). RPBE met it. Trends between faces are barely tested. No measured case had a halogen, a precursor or a large ligand, or was on Mo or a silicide.", "In all 26 whole reactions that were checked against tabulated enthalpies (of metal halides, carbonyls and RuO₄), all four methods put the way from the gaseous precursor to the film too far uphill, by a mean 1.6 to 1.9 eV a molecule (47% to 57% of the mean size). Their spread doesn't show this error, and how it's shared among the steps is unknown.", "That check is of clean faces. Among spectators only two values were checked, water's binding among O on Ru and CO's barrier to burning among O on Rh (with 0.44 of a layer, against the measured 0.5), and the mean absolute error was 0.18 eV (20% of the mean size) in rev-vdW-DF2, 0.33 (37%) in r²SCAN+rVV10, 0.18 (21%) in optB88-vdW and 0.27 (30%) in RPBE. These are too few for a pass.", "A lower arrangement may exist. A fragment that is no step's reactant has seldom had such a start.", "Of 161 random states and tops on covered faces, a search twice as long from another seed found one lower by over 0.1 eV for 29 (18%), by 1.12 eV at most, and only a higher one for 25. It found one for 1 of the 2 that had none.", "In 14 random cases with no spin in the narrower cells, VASP's r²SCAN+rVV10 gave the saddles' heights over their two ends within 0.008 eV of this program's on average (1.0% of their mean size), and 0.04 eV at worst."], "outcome": "The top is a saddle that was converged on DFT's forces, with a negative curvature along its mode. DFT relaxations from its two sides gave the structures before and after it. Those could stop at 0.05 eV/Å, so either may be a shelf and no true minimum.", "top_above_the_reactants_eV": {"covered": {"rev-vdW-DF2": 0.11, "r²SCAN+rVV10": 0.19, "optB88-vdW": 0.1, "RPBE": 0.09, "range": "0.10 eV, 82% of their mean size (0.09 eV without RPBE)"}, "clean": {"rev-vdW-DF2": 0.07, "r²SCAN+rVV10": 0.14, "optB88-vdW": 0.06, "RPBE": 0.08}}, "top_above_the_products_eV": {"covered": {"rev-vdW-DF2": 3.42, "r²SCAN+rVV10": 3.78, "optB88-vdW": 3.48, "RPBE": 3.34, "range": "0.44 eV, 13% of their mean size (0.36 eV without RPBE)"}, "clean": {"rev-vdW-DF2": 2.35, "r²SCAN+rVV10": 2.53, "optB88-vdW": 2.36, "RPBE": 2.32}}, "reaction_energy_eV": {"covered": {"rev-vdW-DF2": -3.31, "r²SCAN+rVV10": -3.59, "optB88-vdW": -3.38, "RPBE": -3.26, "range": "0.33 eV, 10% of their mean size (0.28 eV without RPBE)", "signs": "agree"}, "clean": {"rev-vdW-DF2": -2.28, "r²SCAN+rVV10": -2.4, "optB88-vdW": -2.3, "RPBE": -2.24}}, "rise_of_the_top_from_the_clean_face_eV": {"rev-vdW-DF2": 2.84, "r²SCAN+rVV10": 2.84, "optB88-vdW": 2.57, "RPBE": 2.86, "range": "0.29 eV, 10% of their mean size (0.27 eV without RPBE)", "signs": "agree"}, "rates": {"about": "By transition-state theory, at kT/h over the highest in free energy of the top and the two sides, with no tunnelling, diffusion or count of equivalent paths. Where two fragments meet, a constant is per site, and is to be multiplied by both coverages. The adsorbate's atoms vibrate harmonically on a rigid slab, with imaginary modes and those under 50 cm⁻¹ raised to that, which understates the entropy of what is loosely bound. They leave out the layer's own vibrations and the entropy of its arrangements.", "°C": [200, 300, 400], "forward": {"rev-vdW-DF2_zero_point_change_to_the_top_eV": -0.02, "rev-vdW-DF2_prefactor_over_the_top_at_300_°C_per_s": "6.4e+12", "log10_rate_constant_per_s": {"rev-vdW-DF2": [11.8, 12.0, 12.1], "r²SCAN+rVV10": [10.9, 11.3, 11.5], "optB88-vdW": [11.9, 12.0, 12.2], "RPBE": [12.1, 12.2, 12.3], "range": [1.2, 0.9, 0.8], "range_without_RPBE": [1.0, 0.7, 0.7]}}, "backward": {"rev-vdW-DF2_zero_point_change_to_the_top_eV": -0.03, "rev-vdW-DF2_prefactor_over_the_top_at_300_°C_per_s": "2.3e+13", "log10_rate_constant_per_s": {"rev-vdW-DF2": [-22.8, -16.5, -12.0], "r²SCAN+rVV10": [-26.6, -19.6, -14.7], "optB88-vdW": [-23.4, -17.0, -12.4], "RPBE": [-21.9, -15.7, -11.4], "range": [4.7, 3.9, 3.3], "range_without_RPBE": [3.8, 3.1, 2.7]}}}, "in_rev-vdW-DF2": {"apart": {"RhF5*": "Rh to 1 Rh and 2 Si; F to 1 Rh; F to 1 Si (×2)", "RhF4*": "Rh to 1 Rh and 2 Si; F to 1 Si (×3); F to 1 Rh", "F*": "F to 1 Si"}, "along_the_path": {"before": {"eV_against_the_top_on_the_structures_mesh": -0.1, "parting_Rh1–F5_Å": 2.21, "bonded": "Rh to 1 Rh and 2 Si; F to 1 Rh; F to 1 Si (×2)"}, "top": {"eV_against_the_top_on_the_structures_mesh": 0.0, "parting_Rh1–F5_Å": 2.57, "bonded": "Rh to 1 Rh and 1 Si; F to 1 Rh (×2); F to 1 Si (×2)"}, "after": {"eV_against_the_top_on_the_structures_mesh": -1.32, "parting_Rh1–F5_Å": 4.09, "bonded": "Rh to 1 Rh and 1 Si; F to 1 Rh; F to 1 Si (×3)"}}, "at_the_top": {"bonds_to_the_slab_Å": {"Rh1–Rh(s)": [2.71], "Rh1–Si(s)": [2.76], "F2–Rh(s)": [2.27], "F3–Rh(s)": [2.39], "F4–Si(s)": [1.69], "F5–Si(s)": [1.63]}, "own_bonds_Å": {"Rh1–F2": 1.95, "Rh1–F3": 1.95, "Rh1–F4": 2.13, "Rh1–F6": 1.9}, "bader_charge_e": -1.97, "bader_charges_e": {"Rh1": 1.26, "F2": -0.57, "F3": -0.56, "F4": -0.78, "F5": -0.83, "F6": -0.49}, "work_function_eV": {"the_layer_alone": 6.7, "with_it": 7.17}, "wavenumbers_cm-1": "116i 66 74 112 124 132 151 160 179 211 221 267 346 464 499 530 569 610", "to_the_nearest_spectators_Å": ["F2–F(l) 2.67", "F3–F(l) 2.73", "F4–F(l) 2.74"], "structure_Å": "Rh1 0.00 0.00 1.14; F2 -1.94 0.03 0.95; F3 0.30 1.87 0.68; F4 2.13 -0.06 1.27; F5 -0.13 -2.57 1.16; F6 -0.15 -0.48 2.97; Rh(s) 0.18 -0.55 -1.51; Si(s) 2.27 -0.11 -0.42; Rh(s) -2.39 0.65 -1.19; Rh(s) 1.75 2.10 -1.21; Si(s) -0.01 -2.83 -0.44; F(l) -4.56 -0.25 0.56; F(l) -2.10 3.06 1.22; F(l) 4.46 -1.50 1.21"}}, "notes": ["On the clean face, the saddle's mode hardly changes the reacting Rh–F distance, so it's mainly another motion, such as a turn, a slide or an approach to the slab."], "doubts": ["Some of these results are doubtful; see the notes after them."], "notes_on_the_results": {"doubts": ["RhF5*, with the layer, moves an atom of the slab by about 1.75 Å, so it doesn't simply lie on the face as that was cut.", "In rev-vdW-DF2 2 of 6 starts of RhF5* didn't stay as they were. The lowest of those became RhF3* + 2 F*, 2.05 eV below the given state, which may be short-lived.", "RhF4*, with the layer, moves an atom of the slab by about 1.72 Å, so it doesn't simply lie on the face as that was cut.", "In rev-vdW-DF2 2 of 5 starts of RhF4* didn't stay as they were. The lowest of those moved an atom of the surface by 2.0 Å, 0.10 eV below the given state, which may be short-lived.", "F*, with the layer, moves an atom of the slab by about 1.67 Å, so it doesn't simply lie on the face as that was cut.", "In rev-vdW-DF2 1 of 5 starts of F* didn't stay as they were. The lowest of those moved an atom of the surface by 1.8 Å, 0.04 eV above the given state.", "The top, with the layer, moves an atom of the slab by about 1.75 Å, so it doesn't simply lie on the face as that was cut."]}, "run_times": ["a search for a fragment's layers with the learned potential PET-MAD (128 atoms): 7,575 s on 16 vCPUs (AMD EPYC).", "anneals by molecular dynamics, and relaxations with a learned potential, and not DFT (108 atoms): 127 s on one shared H100.", "relaxations with a learned potential, and not DFT (108 atoms): 2 s on one shared H100.", "rev-vdW-DF2 relaxation of a slab in our DFT code, 5 runs (108 atoms): 117 to 249 s each on 16 vCPUs (AMD EPYC, Intel Xeon).", "rev-vdW-DF2 single point on a slab in our DFT code, with a search for lower electronic states, 4 runs (108 to 114 atoms): 99 to 442 s each on 16 vCPUs (AMD EPYC, Intel Xeon).", "a search for a fragment's poses with the learned potential PET-MAD (102 atoms): 658 s on 16 vCPUs (AMD EPYC).", "a search for a step's saddles with the learned potential PET-MAD, 2 runs (102 to 114 atoms): 1,282 to 2,394 s each on 16 vCPUs (AMD EPYC).", "a search for a fragment's poses among spectators with the learned potential PET-MAD (114 atoms): 2,111 s on 16 vCPUs (Intel Xeon).", "rev-vdW-DF2 search for a saddle and its ends in our DFT code, with the learned potential PET-MAD choosing the steps (114 atoms): 2,105 s on 16 vCPUs (AMD EPYC).", "r²SCAN+rVV10 single point on a slab in our DFT code, with a search for lower electronic states, 2 runs (108 to 114 atoms): 179 to 568 s each on 16 vCPUs (AMD EPYC, Intel Xeon).", "optB88-vdW single point on a slab in our DFT code, with a search for lower electronic states, 2 runs (108 to 114 atoms): 49 to 111 s each on 16 vCPUs (AMD EPYC, Intel Xeon).", "RPBE single point on a slab in our DFT code, with a search for lower electronic states, 2 runs (108 to 114 atoms): 29 to 84 s each on 16 vCPUs (AMD EPYC, Intel Xeon).", "rev-vdW-DF2 force constants of an adsorbate by finite differences in our DFT code (114 atoms): 1,798 s on 16 vCPUs (Intel Xeon)."]}